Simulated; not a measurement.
{"formula": "Mg4CdS5", "space_group": "I-4m2", "property": "Pockels effect", "method": {"name": "r²SCAN perturbation theory for χ⁽²⁾, the Raman tensors, the Born charges and the vibrations at Γ, in a clamped cell at 0 K and at low optical frequency", "program": "The DFT code, with our own scripts for combining those by Veithen, Gonze and Ghosez's formula", "known_error": "In our tests on ten bulk crystals with gaps over 1.5 eV in r²SCAN, a main entry was typically 16% from the measured one and 0.6 to 1.3 times it, but three or four times off against films of AlN and GaN, and other entries were rougher."}, "notes": ["r is in Voigt's notation, with x, y and z along a, b and c. Symmetry gives the entries that aren't listed, and all change sign in the inverted crystal.", "Each largest value is over all polarisations of the light and directions of the field. The field's sense, which isn't given, is the one that makes r positive, and its parts' signs follow that.", "A field E changes the refractive index n by −n³rE/2.", "The remaining notes are on the crystal's structure and ground state.", "The gap in r²SCAN is typically 20 to 30% too narrow, by our tests."], "structure": {"cell": {"a": 4.037, "c": 28.479}, "sites": [["Mg", "4e", 0, 0, 0.2009], ["Mg", "4e", 0, 0, 0.3974], ["Cd", "2a", 0, 0, 0], ["S", "2c", 0, 0.5, 0.25], ["S", "4f", 0, 0.5, 0.054], ["S", "4f", 0, 0.5, 0.6518]], "relaxed_in": "r²SCAN", "starting_structure": "a calculated one, made by putting other elements into a structure from the Materials Project or the Crystallography Open Database and relaxing it with the learned potential PET-OMat"}, "values": {"largest_r_pm_per_V": 0.74, "largest_n3r_pm_per_V": 6.03, "largest_n3r_over_the_permittivity_along_the_field_pm_per_V": 0.89, "of_the_largest_r": {"light_polarised": "at θ = 52° from z and φ = 0° from x", "field": "at θ = 61° from z and φ = 0° from x", "electrons_part_pm_per_V": 0.92, "ions_part_pm_per_V": -0.18, "clamped_permittivity_along_the_field": 6.75, "vibrations_that_give_most": [{"frequency_cm-1": 333, "part_pm_per_V": -0.31, "kinetic_energy": "55% on Mg and 45% on S"}, {"frequency_cm-1": 56, "part_pm_per_V": 0.22, "kinetic_energy": "51% on Cd, 30% on S and 19% on Mg"}]}, "r_pm_per_V": {"r51": 0.67, "r13": 0.58}, "electrons_parts_pm_per_V": {"r51": 0.8, "r13": 0.79}, "ions_parts_pm_per_V": {"r51": -0.13, "r13": -0.21}, "refractive_indices_for_light_polarised": {"across c": 2.016, "along c": 2.008}}, "ground_state": {"method": "r²SCAN", "program": "dft", "energy_above_hull_meV_per_atom": 27, "magnetic_order": "none"}, "notes_on_the_results": {"notes": ["The electrons' response keeps r²SCAN's own gap, which is about 3.3 eV on its k-mesh, though a mesh can miss the band edges. The cell is clamped, as above its acoustic resonances, so the part that a piezoelectric strain adds is left out.", "The product n³r is largest for about the same light and field as r.", "The ratio of n³r to the clamped permittivity along the field is largest for about the same light and field as r.", "The remaining notes are on the crystal's structure and ground state.", "Another structure of this formula, one from Alexandria in space group P3m1, lies 6 meV per atom below the crystal."]}, "run_times": {"this_property": ["r²SCAN DFPT Raman tensors and χ⁽²⁾ with their ground state (10 atoms, 4×4×4 k-mesh, 6×6×6 k-mesh for the density and further k-points of its own for the field's response): 79 s on 16 vCPUs (AMD EPYC).", "r²SCAN DFPT Γ-point phonons, permittivity and Born charges with their ground state (10 atoms, 49 k-points, further k-points of its own for the field's response): 24 s on 16 vCPUs (AMD EPYC).", "Together these used 27 vCPU-minutes."]}}